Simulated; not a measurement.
{"formula": "YTiZn4", "space_group": "F-43m", "property": "magnetic ground state among collinear orders", "method": {"name": "r²SCAN", "program": "dft", "known_error": "On metals with no moment on V to Ni or in an f shell in our tests, it told rightly whether a magnet has a net moment or is an antiferromagnet in 4 of 7, gave moments to 7 of 18 that have no magnetic order, and made weak magnets' moments several times too large. Its competing phases and elements may have used any of our builds. Put on one zero, their energies agreed within 0.13 meV per atom in nine of ten, but about one magnetic run in fifty ended in another state."}, "notes": ["The moments are spins alone, and a site's is that within a sphere whose radius is about 0.4 of its atom's shortest bond.", "The polarisation is averaged over about 0.1 eV.", "r²SCAN can give a metal moments that are too large, or that the real one lacks, and can choose the wrong order."], "caution": "Some of these results are doubtful; see the notes after them.", "structure": {"cell": {"a": 7.412}, "sites": [["Y", "4a", 0, 0, 0], ["Ti", "4c", 0.25, 0.25, 0.25], ["Zn", "16e", 0.6242, 0.6242, 0.6242]], "relaxed_in": "r²SCAN", "starting_structure": "a calculated one from the Alexandria database"}, "values": {"magnetic_order": "ferromagnetic", "kind_of_order_is_decided_in_this_method": false, "net_moment_μB_per_formula_unit": 2.65, "magnetisation_T": 0.3, "site_moments_μB": {"Y": 0.28, "Ti": 1.6}, "spin_polarisation_at_fermi_level_percent": 8, "list_of_orders": [{"order": "parallel spins", "energy_meV_per_magnetic_atom": 0}, {"order": "spins opposed in 2/3 of the Ti–Ti pairs at 5.24 Å and none at 7.41 Å", "energy_meV_per_magnetic_atom": 8.2}, {"order": "spins opposed in 2/3 of the Ti–Ti pairs at 5.24 Å and 1/3 at 7.41 Å", "energy_meV_per_magnetic_atom": 11.2}, {"order": "spins opposed in half of the Ti–Ti pairs at 5.24 Å and all at 7.41 Å", "energy_meV_per_magnetic_atom": 15.2}]}, "ground_state": {"method": "r²SCAN", "program": "dft", "energy_above_hull_meV_per_atom": 69}, "notes_on_the_results": {"notes": ["By their coarse meshes of k-points, the list's energies can be several meV off.", "The magnetic order is undecided, since the lowest states are too close to rank with confidence. One of them has opposed spins and no net moment, and the values are for another.", "This is the lowest state found from five collinear starts. The list's distances and energies, per Ti, are from rougher runs with fewer k-points, on the structure relaxed from parallel spins. With the full k-points, and relaxed only where that promised a gain, the best other state lies 2.5 meV per Ti higher. The list leaves out the state without moments, which lies at +418."]}}